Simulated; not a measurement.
{"formula": "CuP3O9", "space_group": "P2_12_12_1", "property": "relaxed structure and formation energy", "method": {"name": "r²SCAN", "program": "dft", "known_error": "On oxides and halides in our tests, it missed measured formation enthalpies by 0.07 eV per atom and volumes by 1% on average. Its competing phases and elements may have used any of our builds. Put on one zero, their energies agreed within 0.13 meV per atom in nine of ten, but about one magnetic run in fifty ended in another state."}, "notes": ["DFT took every step of the relaxation. No distortion of lower symmetry was looked for, except any that an order of spins or orbitals brings, so the crystal may be unstable against one.", "The hull is built from a list of measured and predicted phases of these elements, in the same method. Most of those were relaxed by a learned potential and then loosely by DFT, which in a few left the potential's cell as it was.", "In our tests the cohesive energies of 22 transition metals missed by 0.4 eV per atom on average, and a compound carries its elements' errors in proportion.", "A label such as P1 counts that element's sites, in the structure's order.", "The formation energy is relative to fcc Cu, black P (measured enthalpies usually start from red P or else from white P, which lies higher) and O₂ molecules.", "The relaxed crystal is itself among the listed phases, one from the Materials Project.", "r²SCAN can choose the wrong magnetic order, or give one to a crystal that really has none."], "caution": "Some of these results are doubtful; see the notes after them.", "structure": {"cell": {"a": 8.318, "b": 8.291, "c": 8.839}, "sites": [["Cu", "4a", 0.1524, 0.1258, 0.1149], ["P", "4a", 0.021, 0.3155, 0.8328], ["P", "4a", 0.187, 0.469, 0.306], ["P", "4a", 0.2003, 0.8201, 0.9212], ["O", "4a", 0.0415, 0.7662, 0.8319], ["O", "4a", 0.0786, 0.6041, 0.3499], ["O", "4a", 0.1161, 0.8824, 0.5776], ["O", "4a", 0.1118, 0.1777, 0.8996], ["O", "4a", 0.1394, 0.4556, 0.7824], ["O", "4a", 0.1516, 0.3659, 0.1702], ["O", "4a", 0.1552, 0.8885, 0.0716], ["O", "4a", 0.1919, 0.0788, 0.324], ["O", "4a", 0.219, 0.3526, 0.4492]], "relaxed_in": "r²SCAN", "before_relaxation": {"source": "a calculated one from the Materials Project", "space_group": "P2_12_12_1", "cell": {"a": 8.423, "b": 8.447, "c": 9.016}, "sites": [["Cu", "4a", 0.153, 0.1258, 0.114], ["P", "4a", 0.0225, 0.3156, 0.8323], ["P", "4a", 0.188, 0.4689, 0.3067], ["P", "4a", 0.1987, 0.8189, 0.9188], ["O", "4a", 0.0396, 0.7666, 0.8308], ["O", "4a", 0.0796, 0.6017, 0.3521], ["O", "4a", 0.1137, 0.8816, 0.5783], ["O", "4a", 0.1146, 0.1803, 0.8981], ["O", "4a", 0.1401, 0.4549, 0.7814], ["O", "4a", 0.1492, 0.3683, 0.1723], ["O", "4a", 0.1563, 0.8866, 0.0682], ["O", "4a", 0.1933, 0.0809, 0.3231], ["O", "4a", 0.2226, 0.3529, 0.4474]]}}, "values": {"formation_energy_eV_per_atom": -1.908, "energy_above_hull_meV_per_atom": 31, "cohesive_energy_eV_per_atom": 4.96, "band_gap_eV": 1.0, "gap_is_direct": false, "least_direct_gap_eV": 1.06, "density_g_per_cm3": 3.27, "volume_Å3_per_atom": 11.72, "magnetic_order": "ferromagnetic", "kind_of_order_is_decided_in_this_method": false, "net_moment_μB_per_formula_unit": 2.0, "dimensions_of_bonding": 3, "is_polar": false, "nearest_neighbours_Å": {"P–O": 1.49, "Cu–O": 1.92}, "neighbours": {"Cu": "6 O at 1.92 to 2.05 Å [CuO₆ octahedron, angles 86 to 94°]", "P1, P2 and P3": "4 O at 1.49 to 1.61 Å", "O1 and O5": "2 P at 1.59 to 1.60 Å (130 to 145° apart)", "O2, O3, O4, O6, O7 and O8": "1 P at 1.49 to 1.50 Å and 1 Cu at 1.92 to 2.05 Å (P–O–Cu 123 to 138°)", "O9": "2 P at 1.60 and 1.61 Å (119° apart)"}, "lowest_mixture_of_other_formulas": [{"formula": "CuP4O11", "space_group": "P-1", "share_of_atoms": 0.615, "formation_energy_eV_per_atom": -2.038, "structure_is_from": "the Materials Project"}, {"formula": "CuP2O6", "space_group": "C2/c", "share_of_atoms": 0.346, "formation_energy_eV_per_atom": -1.973, "structure_is_from": "the Materials Project"}, {"formula": "O2", "space_group": "C2/m", "share_of_atoms": 0.038, "formation_energy_eV_per_atom": -0.028, "structure_is_from": "the Materials Project"}], "energy_above_that_mixture_meV_per_atom": 31}, "notes_on_the_results": {"notes": ["Through its 6 O, Cu shares corners with 6 P. Through its 4 O, each P shares corners with 2 Cu and 2 P (P–O–P 119 to 145°).", "Started from a learned potential's guess instead, DFT ends with 36 of the 52 atoms over 0.15 Å from the places that are given, by up to 0.37 Å for O, in a cell that is strained by up to 6%, and with other spins. That is 1251 meV higher for all 52 atoms together, or 24 meV per atom.", "Another structure of this formula, one from the Materials Project in space group P2_12_12_1 too, lies 3 meV per atom below the crystal, which counts as a tie, and its volume is about 5% smaller.", "The magnetic order is undecided, since the lowest states are too close to rank with confidence.", "The gap depends on the order: in r²SCAN and on the same k-points, another state, with opposed spins and no net moment, has a gap that is 0.10 eV wider.", "The band gap runs from the top of the valence bands at Γ in the majority spin to the bottom of the conduction bands at Γ in the other. The least direct gap within one spin lies at Γ.", "Without a U, the gap in r²SCAN of a compound with moments on an open d shell can be several times too narrow."]}, "run_times": {"relaxation_and_ground_state": ["The learned potential PET-MAD, first guess at the structure, which DFT may not use (52 atoms): 21 s on 4 vCPUs (AMD EPYC).", "r²SCAN single point, 22 runs: from 18 s (52 atoms, 36 k-points, light settings) to 3.8 min (52 atoms, 128 k-points, spin-polarised) on 16 vCPUs, summing to 27 min.", "r²SCAN relaxation, 3 runs (52 atoms): from 69 s (36 k-points, spin-polarised, 5 steps) to 86 s (3×3×3 k-mesh, spin-polarised, 6 steps) on 16 vCPUs (Intel Xeon), summing to 4.0 min.", "r²SCAN single point with band energies, 2 runs (52 atoms, 90 k-points, spin-polarised): 84 s (bands at 4 k-points) and 3.6 min (bands at 73 k-points) on 16 vCPUs (Intel Xeon).", "Together these used 9.5 vCPU-hours."]}}